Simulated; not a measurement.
{"formula": "Co3Si7", "space_group": "Im-3m", "property": "relaxed structure and formation energy", "method": {"name": "r²SCAN", "program": "dft", "known_error": "On alloys and other crystals with few anions or none in our tests, it missed measured formation enthalpies by 0.05 eV per atom and volumes by 1.5% on average. Its competing phases and elements may have used one too. Put on one zero, their energies agreed within 0.13 meV per atom in nine of ten, but about one magnetic run in fifty ended in another state."}, "notes": ["A learned potential took the relaxation's first steps, and DFT finished it. No distortion of lower symmetry was looked for, except any that an order of spins or orbitals brings, so the crystal may be unstable against one.", "The hull is built from a list of measured and predicted phases of these elements, in the same method. Most of those were relaxed by a learned potential and then loosely by DFT, which in a few left the potential's cell as it was.", "In our tests the cohesive energies of 22 transition metals missed by 0.4 eV per atom on average, and a compound carries its elements' errors in proportion.", "A label such as Si1 counts that element's sites, in the structure's order.", "The formation energy is relative to ferromagnetic fcc Co (lower in r²SCAN than its usual form) and diamond Si.", "Our list of phases has no other structure of this formula, so none was compared.", "r²SCAN puts the magnetic metals Cr, Fe and Co too low in energy beside many of their compounds, so one that has been made can seem unstable, most of all where that element is among its competing phases. In our tests, the formation energies of CoSb, Co₂P, Zr₂Co, HfCo₂, FeGe, FeSi and Cr₃Si lay about 0.1 to 0.2 eV per atom above measured ones, but those of Pt's alloys with Cr or Fe (CrPt₃, FePt, FePt₃ and Fe₃Pt) lay about as far below.", "In an intermetallic compound, boride, carbide or silicide of a transition metal, the gap in r²SCAN can be too wide as well as too narrow."], "caution": "Some of these results are doubtful; see the notes after them.", "structure": {"cell": {"a": 7.91}, "sites": [["Co", "12e", 0.3428, 0, 0], ["Si", "12d", 0.25, 0, 0.5], ["Si", "16f", 0.1656, 0.1656, 0.1656]], "relaxed_in": "r²SCAN", "before_relaxation": {"source": "a guess, made by putting other elements into a known structure and scaling its cell", "space_group": "Im-3m", "cell": {"a": 8.216}, "sites": [["Co", "12e", 0.3395, 0, 0], ["Si", "12d", 0.25, 0, 0.5], ["Si", "16f", 0.1673, 0.1673, 0.1673]]}}, "values": {"formation_energy_eV_per_atom": -0.236, "energy_above_hull_meV_per_atom": 125, "cohesive_energy_eV_per_atom": 4.92, "band_gap_eV": 0.28, "gap_is_direct": false, "least_direct_gap_eV": 0.36, "density_g_per_cm3": 5.01, "volume_Å3_per_atom": 12.37, "magnetic_order": "none", "dimensions_of_bonding": 3, "is_polar": false, "nearest_neighbours_Å": {"Si–Si": 2.31, "Co–Si": 2.32}, "neighbours": {"Co": "8 Si (4 at 2.32 and 4 at 2.34 Å) and 1 Co at 2.49 Å", "Si1": "4 Co at 2.34 Å and 4 Si at 2.80 Å", "Si2": "4 Si (1 at 2.31 and 3 at 2.62 Å) and 3 Co at 2.32 Å"}, "lowest_mixture_of_other_formulas": [{"formula": "CoSi2", "space_group": "Fm-3m", "share_of_atoms": 0.9, "formation_energy_eV_per_atom": -0.401, "structure_is_from": "the Materials Project"}, {"formula": "Si", "share_of_atoms": 0.1}], "energy_above_that_mixture_meV_per_atom": 125}, "notes_on_the_results": {"notes": ["With a gap as narrow as this crystal's, r²SCAN can put the wrong valley lowest, as it does in Ge.", "No moments survive from a start with parallel spins.", "The band gap is indirect, from a point near k = (0.5, 0.5, 0.24) to N. At their nearest, the two edges' k-points lie 0.19 Å⁻¹ apart. The least direct gap lies at a point near k = (0.5, 0.5, 0.24). Here k is in the reciprocal axes of the conventional cell."]}, "run_times": {"relaxation_and_ground_state": ["The learned potential PET-OMat, first guess at the structure, which DFT may not use (20 atoms): 8 s on 4 vCPUs (Intel Xeon).", "r²SCAN single point, 2 runs (20 atoms): 9 s (6×6×6 k-mesh) and 10 s (32 k-points, spin-polarised) on 4 vCPUs (AMD EPYC).", "r²SCAN relaxation (20 atoms, 5×5×5 k-mesh, 5 steps): 7 s on 16 vCPUs (AMD EPYC).", "r²SCAN single point with band energies, 2 runs (20 atoms, 5×5×5 k-mesh): 11 s (bands at 16 k-points) and 12 s (bands at 30 k-points) on 4 vCPUs (AMD EPYC).", "Together these used 5.2 vCPU-minutes."]}}